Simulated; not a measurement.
{"formula": "LiRhS4", "space_group": "P2_1/c", "property": "lattice thermal conductivity", "of": {"temperature_K": 300}, "method": {"name": "the phonons' Boltzmann equation with three-phonon, four-phonon and isotope scattering but none by electrons, and wave-like tunnelling between branches, on forces from r²SCAN", "program": "The DFT code, phono3py 4.13 and FourPhonon 1.3, with our own scripts for the force constants", "known_error": "In our test of r²SCAN near 300 K on 44 crystals that are bonded in three dimensions, it lay typically 13% above single crystals' measured values and 50% above polycrystals', and one in ten was off by a factor of 2. None of those was a metal or a magnet, or held hydrogen."}, "notes": ["The conductivity is a mean over directions, for the perfect lattice as it is at 0 K, whether or not that survives to this temperature.", "The force constants were fitted to the forces in 118 randomly displaced supercells, without the long-range forces of Born charges, which need a gap.", "In r²SCAN the crystal has no gap, or one of under 0.1 eV. Heat that electrons carry, which is most of a good metal's, is left out, and so is their scattering of phonons. In our test, InAs, InSb and black phosphorus, whose calculated gaps are under 0.1 eV, came within 13% of their measured conductivities. Cu, TiC and θ-TaN came within 15% of the lattice's part in published calculations that have that scattering, but W was 4 times as high. Al was about 2 to 3.5 times as high as published even without it. TiN, HfN, TaC and NbC, which were checked for their high values, were 4 to 9 times as high as published lattice parts.", "The strongest bonds set the cubic forces' share, which says little of a loosely held atom.", "The carriers' medians are weighted by the heat that each mode carries, and that of the free path needn't be the product of the other two. These medians follow whichever modes still carry the heat, so more scattering can raise them.", "Branches are counted from the lowest at each wavevector.", "The phonons' mesh has 729 wavevectors, and a listed mode's share of the heat is that of all its equivalent wavevectors together. The modes nearest Γ also stand for the longer waves that the mesh misses, so their shares, and those of the lowest frequencies, depend on the mesh.", "Tunnelling between branches is in the conductivity, and is left out of the shares of the heat and of the medians.", "The grains' walls are taken to scatter every phonon. The values by axis within one grain include tunnelling.", "The crystal is taken as perfectly ordered, and any mixing of its elements on one kind of site, as in a solid solution, would usually lower the conductivity, and greatly if their masses differ widely.", "An element's sites are numbered in the order in which the structure lists them.", "The heat capacity and the diffusivity too are the vibrations' alone.", "The supercells' electrons are smeared by 0.2 eV, which weakens any anomaly that comes from the Fermi surface.", "Wavevectors q are in the reciprocal axes of the conventional cell."], "caution": "The crystal's structure or ground state is in some doubt; see the notes after the results.", "structure": {"cell": {"a": 5.87, "b": 5.723, "c": 5.751, "beta": 91.01}, "sites": [["Li", "2a", 0, 0, 0], ["Rh", "2d", 0.5, 0, 0.5], ["S", "4e", 0.1117, 0.0949, 0.3987], ["S", "4e", 0.4047, 0.6108, 0.3873]], "relaxed_in": "r²SCAN", "starting_structure": "a guess, made by putting other elements into another crystal's structure, and relaxing or resizing it with learned potentials"}, "values": {"conductivity_W_per_m_K": 15, "conductivity_by_axis_W_per_m_K": {"a": 14, "b": 15, "c": 16}, "isotopically_pure_conductivity_W_per_m_K": 15, "conductivity_in_100_nm_grains_W_per_m_K": 9.1, "conductivity_by_axis_within_one_100_nm_grain_W_per_m_K": {"a": 8.8, "b": 9.0, "c": 9.3}, "frequency_below_which_heat_is_carried_in_100_nm_grains_cm-1": {"50%": 106, "90%": 200}, "percent_of_heat_by_the_lowest_three_branches_in_100_nm_grains": 68, "lattice_thermal_diffusivity_mm2_per_s": 6.9, "isochoric_heat_capacity_MJ_per_m3_K": 2.19, "heat_carriers": {"median_free_path_nm": 59, "median_speed_km_per_s": 3.2, "median_lifetime_ps": 17, "percent_of_heat_capacity_that_carries_half_the_heat": 2.0}, "frequency_below_which_heat_is_carried_cm-1": {"50%": 88, "90%": 173}, "percent_of_heat_by_frequency_cm-1": {"0 to 25": 6, "25 to 50": 12, "50 to 75": 20, "75 to 100": 20, "100 to 125": 18, "125 to 150": 9, "150 to 175": 4, "175 to 200": 3, "200 to 225": 3, "over 225": 4}, "percent_of_heat_by_branch": {"1": 31, "2": 23, "3": 25, "4": 6, "5": 2, "6": 1, "7 to 36": 13}, "modes_that_carry_the_most_heat": [{"branch": 3, "at": "q = (0, 1/9, 1/9)", "equivalent_wavevectors": 4, "frequency_cm-1": 59, "speed_km_per_s": 6.2, "lifetime_ps": 43, "percent_of_heat": 2.1}, {"branch": 3, "at": "q = (1/9, 1/9, 1/9)", "equivalent_wavevectors": 4, "frequency_cm-1": 67, "speed_km_per_s": 5.7, "lifetime_ps": 38, "percent_of_heat": 1.4}, {"branch": 1, "at": "q = (0, 0, 1/9)", "equivalent_wavevectors": 2, "frequency_cm-1": 21, "speed_km_per_s": 3.2, "lifetime_ps": 180, "percent_of_heat": 1.4}, {"branch": 2, "at": "q = (1/9, 0, 0)", "equivalent_wavevectors": 2, "frequency_cm-1": 21, "speed_km_per_s": 3.3, "lifetime_ps": 160, "percent_of_heat": 1.2}, {"branch": 3, "at": "q = (1/9, 1/9, −1/9)", "equivalent_wavevectors": 4, "frequency_cm-1": 65, "speed_km_per_s": 5.6, "lifetime_ps": 34, "percent_of_heat": 1.2}, {"branch": 3, "at": "q = (1/9, 1/9, 0)", "equivalent_wavevectors": 4, "frequency_cm-1": 54, "speed_km_per_s": 5.7, "lifetime_ps": 29, "percent_of_heat": 1.2}, {"branch": 1, "at": "q = (0, 1/9, 1/9)", "equivalent_wavevectors": 4, "frequency_cm-1": 30, "speed_km_per_s": 3.2, "lifetime_ps": 84, "percent_of_heat": 1.1}, {"branch": 1, "at": "q = (1/9, 1/9, 0)", "equivalent_wavevectors": 4, "frequency_cm-1": 32, "speed_km_per_s": 3.5, "lifetime_ps": 72, "percent_of_heat": 1.1}], "heat_capacity_weighted_anharmonic_linewidth_percent_of_frequency": 1.1, "cubic_forces_at_classical_thermal_displacements_percent_of_harmonic": 15, "four_phonon_percent_of_heat_carrying_phonons_scattering": 5, "tunnelling_percent_of_conductivity": 1}, "ground_state": {"method": "r²SCAN", "program": "dft", "energy_above_hull_meV_per_atom": 0, "magnetic_order": "none"}, "notes_on_the_results": {"notes": ["The conductivity would be 5% higher without four-phonon scattering, and unchanged in the relaxation-time approximation.", "Our own correction for the longest sound waves, which phono3py's mesh samples poorly, gives 9% of the conductivity.", "By the fitted force constants, the lowest optical mode at Γ is 124 cm⁻¹, moving the atoms mostly along a, with 58% of its kinetic energy on Rh and 42% on S (40% on S1); and the lowest mode of the waves that double the cell, at q = (1/2, 0, 0), is 73 cm⁻¹, moving the atoms mostly along b, with 60% of its kinetic energy on Rh and 40% on S (35% on S2). A mode can be low because its atoms are heavy, so these shares needn't show which atom is held most loosely.", "A separate calculation of its harmonic spectrum, by frozen waves, found no imaginary mode at its own wavevectors.", "The remaining notes are on the crystal's structure and ground state.", "The ground state's bands, in r²SCAN, touch or overlap only slightly, and that functional can close a real gap."]}, "run_times": {"this_property": ["Drawing of randomly displaced supercells: 2 s on 4 vCPUs (Intel Xeon).", "r²SCAN single point, 122 runs: from 6 s (36 atoms, 30 k-points) to 91 s (60 atoms, 72 k-points) on 16 vCPUs, summing to 50 min.", "phono3py and FourPhonon, phonon Boltzmann transport with three-phonon scattering and randomly sampled four-phonon processes, after a fit of force constants to given forces (12 atoms, 729 three-phonon q-points): 5.2 min on 16 vCPUs (Intel Xeon).", "Together these used 15 vCPU-hours."]}}